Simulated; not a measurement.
{"formula": "HgTl2S", "space_group": "R3m", "property": "band gap", "method": {"name": "HSE06, without phonons or spin–orbit coupling, but for the values that name the coupling", "program": "dft", "known_error": "In our tests HSE06 closed several narrow gaps, of up to 0.3 eV, and an optical one of 0.75 eV. A zero can also be false where the real crystal has a lower symmetry."}, "notes": ["The calculation keeps the crystal's symmetry, so it could miss a gap that needs orbitals or charges to order, or atoms to pair."], "values": {"band_gap_eV": 0.0, "band_gap_with_spin_orbit_eV": 0.0}, "structure": {"cell": {"a": 4.064, "c": 24.877}, "sites": [["Hg", "3a", 0, 0, 0], ["Tl", "3a", 0, 0, 0.2346], ["Tl", "3a", 0, 0, 0.4315], ["S", "3a", 0, 0, 0.8329]], "relaxed_in": "r²SCAN+rVV10", "starting_structure": "a calculated one from the Alexandria database"}, "ground_state": {"method": "r²SCAN+rVV10", "program": "dft", "energy_above_hull_meV_per_atom": 46, "band_gap_eV": 0.0, "band_gap_with_spin_orbit_eV": 0.0, "magnetic_order": "none"}, "notes_on_the_results": {"notes": ["The valence and conduction bands overlap, by at least 0.57 eV.", "When HSE06 is made self-consistent with spin–orbit coupling, any gap is still under 0.05 eV."]}, "run_times": {"this_property": ["HSE06 single point with band energies (4 atoms, 196 k-points, bands at 3 k-points): 35 s on 16 vCPUs (AMD EPYC).", "HSE06+SOC single point with band energies (4 atoms, 196 k-points, bands at 1 k-point): 99 s on 16 vCPUs (Intel Xeon).", "Together these used 36 vCPU-minutes."]}}